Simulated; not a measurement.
{"formula": "CaNi2Rh3", "space_group": "P6/mmm", "property": "relaxed structure and formation energy", "method": {"name": "r²SCAN", "program": "dft", "known_error": "On alloys and other crystals with few anions or none in our tests, it missed measured formation enthalpies by 0.05 eV per atom and volumes by 1.5% on average. Its competing phases and elements may have used any of our builds. Put on one zero, their energies agreed within 0.13 meV per atom in nine of ten, but about one magnetic run in fifty ended in another state."}, "notes": ["A learned potential took the relaxation's first steps, and DFT finished it. No distortion of lower symmetry was looked for, except any that an order of spins or orbitals brings, so the crystal may be unstable against one.", "The hull is built from a list of measured and predicted phases of these elements, in the same method. Most of those were relaxed by a learned potential and then loosely by DFT, which in a few left the potential's cell as it was.", "In our tests the cohesive energies of 22 transition metals missed by 0.4 eV per atom on average, and a compound carries its elements' errors in proportion.", "The states at the Fermi level are averaged over about 0.1 eV.", "The formation energy is relative to fcc Ca, ferromagnetic fcc Ni and fcc Rh.", "Our list of phases has no other structure of this formula, so none was compared."], "caution": "Some of these results are doubtful; see the notes after them.", "values": {"formation_energy_eV_per_atom": -0.129, "energy_above_hull_meV_per_atom": 96, "cohesive_energy_eV_per_atom": 4.75, "band_gap_eV": 0.0, "states_at_fermi_level_per_eV_per_atom": 1.04, "unenhanced_sommerfeld_coefficient_mJ_per_K2_per_mol_of_atoms": 2.44, "density_g_per_cm3": 8.34, "volume_Å3_per_atom": 15.46, "magnetic_order": "none", "dimensions_of_bonding": 3, "is_polar": false, "nearest_neighbours_Å": {"Ni–Rh": 2.49, "Ca–Ni": 3.0}, "neighbours": {"Ca": "6 Ni at 3.00 Å and 12 Rh at 3.27 Å", "Ni": "6 Rh at 2.49 Å, 3 Ca at 3.00 Å and 3 Ni at 3.00 Å", "Rh": "4 Ni at 2.49 Å, 4 Rh at 2.60 Å and 4 Ca at 3.27 Å [icosahedron]"}, "shortest_distances_of_other_pairs_Å": {"Ca–Ca": 3.97}, "lowest_mixture_of_other_formulas": [{"formula": "CaRh2", "space_group": "P6_3/mmc", "share_of_atoms": 0.5, "formation_energy_eV_per_atom": -0.448, "structure_is_by_analogy": true}, {"formula": "Ni4Rh", "space_group": "I4/m", "share_of_atoms": 0.417, "formation_energy_eV_per_atom": -0.002, "structure_is_from": "Alexandria"}, {"formula": "Rh", "share_of_atoms": 0.083}], "energy_above_that_mixture_meV_per_atom": 96}, "structure": {"cell": {"a": 5.192, "c": 3.974}, "sites": [["Ca", "1a", 0, 0, 0], ["Ni", "2c", "1/3", "2/3", 0], ["Rh", "3g", 0.5, 0, 0.5]], "relaxed_in": "r²SCAN", "before_relaxation": {"source": "a calculated one from the Alexandria database", "space_group": "P6/mmm", "cell": {"a": 5.245, "c": 4.038}, "sites": [["Ca", "1a", 0, 0, 0], ["Ni", "2c", "1/3", "2/3", 0], ["Rh", "3g", 0.5, 0, 0.5]]}}, "notes_on_the_results": {"notes": ["No state is clearly lower than this one, of those found from eight collinear starts."]}, "run_times": {"relaxation_and_ground_state": ["The learned potential PET-OMat, first guess at the structure, which DFT may not use (6 atoms): 9 s on 4 vCPUs (Intel Xeon).", "r²SCAN single point, 21 runs: from 5 s (6 atoms, 441 k-points, light settings) to 50 s (12 atoms, 216 k-points, spin-polarised, light settings) on 4 vCPUs, summing to 6.2 min.", "r²SCAN single point, 2 runs (12 atoms, 240 k-points, spin-polarised, light settings): 12 to 13 s each on 16 vCPUs.", "r²SCAN relaxation, 2 runs (6 atoms, 441 k-points, spin-polarised, 5 steps): 19 to 20 s each on 4 vCPUs.", "r²SCAN relaxation (6 atoms, 1,300 k-points, 4 steps): 7 s on 16 vCPUs (AMD EPYC).", "r²SCAN single point with band energies (6 atoms, 640 k-points, bands at 213 k-points): 13 s on 4 vCPUs (Intel Xeon).", "Together these used 37 vCPU-minutes."]}}